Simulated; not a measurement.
{"material": "amorphous Si₃N₄", "defect": "Ni in place of Si", "method": "These results are calculated by density functional theory, in the hybrid HSE06 unless a key names another functional. The film is modelled by 6 periodic cells, with no surface, which were chosen from 32 for a low energy, a wide gap and few dangling bonds. First learned NEP potentials quenched them from the melt at about 20 K/ps and a chosen density, with springs against gas molecules, and the learned PET-MAD-S 1.6 annealed those. r²SCAN then aged each by keeping whichever of over 100 local disturbances lowered it, and r²SCAN+rVV10 relaxed it to zero stress. Plain r²SCAN then relaxed its atoms once more. Each site is a random Si atom of a cell. The film only relaxes about the defect, and isn't melted or annealed with it, so an impurity that was there during growth may be bonded otherwise. Our plane-wave PAW DFT code relaxed each charge at fixed volume and spin, first in r²SCAN (500 eV) from distorted starts and from the neighbouring charges' structures, and then in HSE06 (450 eV) from the best of those, and at some sites also from the bond that two holes make in the cell with nothing added, at Γ. Spin–orbit coupling and zero-point motion are left out. Charged cells have Kumagai and Oba's correction, and vertical levels that of Gake et al., both in our own code, with the film's dielectric constants from perturbation theory in r²SCAN, at Γ in one to three of its cells. A carrier that is trapped away from the defect gets a point charge of its own, even in a neutral cell. Where such a neutral has one pair and no spin, the defect's point charge is shifted by the dipole of the ions' moves. With a distant carrier the correction is rough, and can be off by more than the error stated below.", "known_error": "In our tests, mostly on vacancies, H and main-group guests in oxides and nitrides, a site's thermodynamic level in HSE06 moved by 0.05 eV in VASP at the same structures (root mean square), by 0.2 in a cell four times as large, and by 0.2 with 60% more starts, which moved a mean of six sites by 0.1. Most hardly moved, and a few by 1 eV or more. Those starts moved HSE06's vertical levels by 0.4 eV, and formation energies in both HSE06 and r²SCAN by 0.2, apart from two sites in Si₃N₄. Where we compared them, HSE06's gaps of such cells lay from about 1.5 eV under measured ones (SiO₂ and AlN) to about 1 over (Nb₂O₅), so whether a level near an edge is in a real film's gap isn't settled.", "check_against_measurements": "We found no measured level of an identified defect in an amorphous nitride. In HSE06, eleven vertical levels in amorphous oxides were 0.9 eV from measured absorption, photoemission and detrapping energies (root mean square), which misses our bar of 0.6, though an absorption also has the attraction that these leave out. The error in a change was 1.2 eV, against 2.1 for predicting none. HSE06's thermodynamic levels in two silicate glasses failed against redox potentials in melts: under 80% of pairs were in order, and changes were worse than predicting none. A melt compensates each charge and these cells don't, and the errors follow the defect's charge, by about 1 eV for each unit.", "definitions": "A level is the Fermi level at which two relaxed charges are equal in energy, whatever barrier lies between them. A vertical level keeps the atoms of its first charge, and has no attraction between electron and hole. Each method's edges are its own highest filled and lowest empty levels of the same cell with nothing added. They can be tail states, and they and the film's own traps can lie on the miscoordinated atoms that a fast quench leaves. U is the level at which a charge gains an electron less that at which it loses one. It is given only at sites where every carrier is on or beside the defect, and the spin on the Ni changes in both steps with no bond between anions made or broken, so its mean needn't be the difference of the mean levels. A carrier counts as spread if under about half of it lies in a sphere of 15 atoms' volume. So small a cell can't hold a shallow, hydrogen-like state. A state with no unpaired electron is spin-restricted. Some vertical levels' final states were also tried with two unpaired electrons, of parallel or opposed spins, and the lowest that is on or beside the defect counts. Each method has its own state of each charge, which is the lowest that it found before any correction, except that one with a spread carrier has to be 0.7 eV lower to count, and one with a carrier trapped elsewhere 0.5 eV. Charges that weren't tried can be lower, as the film itself can trap further carriers. A bond is any contact within 0.45 Å of the covalent radii's sum that no third atom bridges at over 80°. But two cations, or two anions, that have two N or O neighbours in common count as bonded only if they share a filled orbital near the gap. Formation energies have the Fermi level at the method's own valence edge, and exchange atoms with fcc Ni and Si. They leave out what the glass itself gained, where undoing the defect shows a gain. If the Ni held all the change, its formal valence would be the charge plus 4.", "charges_tried": ["+1", "0", "−1", "−2", "−3"], "sites": 6, "levels": [{"charges": "+1/0", "above_valence_edge_in_hse06_ev": null, "below_conduction_edge_in_hse06_ev": null, "above_valence_edge_by_site_in_hse06_ev": [1.42, 0.17, null, null, null, -0.37], "above_valence_edge_in_r2scan_ev": null, "notes_on_hse06": ["At 3 of the 6 sites there is no value, as at charge +1 two holes may do better in the bond that they make in the cell with nothing added, which the search didn't settle.", "At 2 of the 6 sites a carrier lies mainly on the film's atoms beyond the defect's first neighbours at charge +1 and 0, in a trap that the film has anyway or that the defect made.", "At 1 of the 6 sites a carrier lies mainly on the film's atoms beyond the defect's first neighbours at charge +1, in a trap that the film has anyway or that the defect made.", "At 1 of the 6 sites it lies below the valence edge, so charge +1 is at best metastable."]}, {"charges": "0/−1", "above_valence_edge_in_hse06_ev": {"mean": 0.73, "standard_deviation": 0.22, "sites": 6}, "below_conduction_edge_in_hse06_ev": {"mean": 3.48, "standard_deviation": 0.28, "sites": 6}, "above_valence_edge_by_site_in_hse06_ev": [0.39, 1.03, 0.83, 0.77, 0.77, 0.57], "above_valence_edge_where_all_carriers_are_on_or_beside_the_defect_in_hse06_ev": {"mean": 0.58, "standard_deviation": 0.27, "sites": 2}, "above_valence_edge_in_r2scan_ev": {"mean": 0.3, "standard_deviation": 0.16, "sites": 6}, "notes_on_hse06": ["At 4 of the 6 sites a carrier lies mainly on the film's atoms beyond the defect's first neighbours at charge 0, in a trap that the film has anyway or that the defect made."]}, {"charges": "−1/−2", "above_valence_edge_in_hse06_ev": {"mean": 1.65, "standard_deviation": 0.25, "sites": 6}, "below_conduction_edge_in_hse06_ev": {"mean": 2.56, "standard_deviation": 0.19, "sites": 6}, "above_valence_edge_by_site_in_hse06_ev": [1.96, 1.7, 1.67, 1.39, 1.83, 1.33], "above_valence_edge_in_r2scan_ev": {"mean": 1.39, "standard_deviation": 0.2, "sites": 6}}, {"charges": "−2/−3", "above_valence_edge_in_hse06_ev": {"mean": 3.78, "standard_deviation": 0.11, "sites": 6}, "below_conduction_edge_in_hse06_ev": {"mean": 0.43, "standard_deviation": 0.23, "sites": 6}, "above_valence_edge_by_site_in_hse06_ev": [3.62, 3.88, 3.82, 3.87, 3.8, 3.67], "above_valence_edge_where_all_carriers_are_on_or_beside_the_defect_in_hse06_ev": {"mean": 3.81, "standard_deviation": 0.08, "sites": 5}, "above_valence_edge_in_r2scan_ev": {"mean": 2.95, "standard_deviation": 0.18, "sites": 6}, "notes_on_hse06": ["At 1 of the 6 sites a carrier lies mainly on the film's atoms beyond the defect's first neighbours at charge −3, in a trap that the film has anyway or that the defect made."]}, {"charges": "+1/−1", "above_valence_edge_in_hse06_ev": null, "below_conduction_edge_in_hse06_ev": null, "above_valence_edge_by_site_in_hse06_ev": [0.91, 0.6, null, null, null, 0.1], "above_valence_edge_in_r2scan_ev": null, "notes_on_hse06": ["At 3 of the 6 sites a carrier lies mainly on the film's atoms beyond the defect's first neighbours at charge +1, in a trap that the film has anyway or that the defect made.", "At 3 of the 6 sites there is no value, as at charge +1 two holes may do better in the bond that they make in the cell with nothing added, which the search didn't settle."]}], "vertical_levels": [{"from_charge": "0", "to_charge": "+1", "above_valence_edge_in_hse06_ev": {"mean": -0.15, "sites": 1}, "below_conduction_edge_in_hse06_ev": {"mean": 4.26, "sites": 1}, "above_valence_edge_by_site_in_hse06_ev": [null, null, null, null, -0.15, null], "notes_on_hse06": ["At 5 of the 6 sites there is no value, as a carrier lay away from the defect, the orbital nearest the gap wasn't the defect's, the changed state wasn't found on it, a calculation failed, or a relaxed state is in doubt. Any mean leaves such sites out.", "At 1 of the 6 sites it lies within the valence band."]}, {"from_charge": "0", "to_charge": "−1", "above_valence_edge_in_hse06_ev": {"mean": 2.54, "standard_deviation": 2.04, "sites": 2}, "below_conduction_edge_in_hse06_ev": {"mean": 1.73, "standard_deviation": 2.27, "sites": 2}, "above_valence_edge_by_site_in_hse06_ev": [1.1, null, null, null, 3.98, null], "notes_on_hse06": ["At 4 of the 6 sites there is no value, as a carrier lay away from the defect, the orbital nearest the gap wasn't the defect's, the changed state wasn't found on it, or a calculation failed. Any mean leaves such sites out."]}, {"from_charge": "−1", "to_charge": "0", "above_valence_edge_in_hse06_ev": {"mean": -0.02, "sites": 1}, "below_conduction_edge_in_hse06_ev": {"mean": 4.21, "sites": 1}, "above_valence_edge_by_site_in_hse06_ev": [null, null, -0.02, null, null, null], "notes_on_hse06": ["At 5 of the 6 sites there is no value, as a carrier lay away from the defect, the orbital nearest the gap wasn't the defect's, the changed state wasn't found on it, or a calculation failed. Any mean leaves such sites out.", "At 1 of the 6 sites it lies within the valence band."]}, {"from_charge": "−1", "to_charge": "−2", "above_valence_edge_in_hse06_ev": {"mean": 2.41, "standard_deviation": 0.3, "sites": 6}, "below_conduction_edge_in_hse06_ev": {"mean": 1.8, "standard_deviation": 0.28, "sites": 6}, "above_valence_edge_by_site_in_hse06_ev": [2.63, 2.41, 2.58, 2.03, 2.74, 2.06]}, {"from_charge": "−2", "to_charge": "−1", "above_valence_edge_in_hse06_ev": {"mean": 1.0, "standard_deviation": 0.22, "sites": 4}, "below_conduction_edge_in_hse06_ev": {"mean": 3.31, "standard_deviation": 0.13, "sites": 4}, "above_valence_edge_by_site_in_hse06_ev": [1.3, 1.04, 0.88, 0.79, null, null], "notes_on_hse06": ["At 2 of the 6 sites there is no value, as a carrier lay away from the defect, the orbital nearest the gap wasn't the defect's, the changed state wasn't found on it, or a calculation failed. Any mean leaves such sites out."]}, {"from_charge": "−2", "to_charge": "−3", "above_valence_edge_in_hse06_ev": {"mean": 4.78, "standard_deviation": 0.26, "sites": 5}, "below_conduction_edge_in_hse06_ev": {"mean": -0.61, "standard_deviation": 0.21, "sites": 5}, "above_valence_edge_by_site_in_hse06_ev": [null, 4.94, 5.0, 4.96, 4.46, 4.53], "notes_on_hse06": ["At 1 of the 6 sites there is no value, as a carrier lay away from the defect, the orbital nearest the gap wasn't the defect's, the changed state wasn't found on it, or a calculation failed. Any mean leaves such sites out.", "At 5 of the 6 sites it lies within the conduction band."]}, {"from_charge": "−3", "to_charge": "−2", "above_valence_edge_in_hse06_ev": {"mean": 2.51, "standard_deviation": 0.5, "sites": 5}, "below_conduction_edge_in_hse06_ev": {"mean": 1.65, "standard_deviation": 0.47, "sites": 5}, "above_valence_edge_by_site_in_hse06_ev": [null, 2.6, 3.0, 1.91, 2.96, 2.09], "notes_on_hse06": ["At 1 of the 6 sites there is no value, as a carrier lay away from the defect, the orbital nearest the gap wasn't the defect's, the changed state wasn't found on it, or a calculation failed. Any mean leaves such sites out."]}], "u_by_charge_in_hse06_ev": {"−1": {"mean": 1.57, "sites": 1}, "−2": {"mean": 2.22, "standard_deviation": 0.19, "sites": 5}}, "states_in_hse06": [{"charge": "+1", "sites_by_where_its_carriers_lie": null, "sites_where_it_is_the_lowest_of_the_charges_tried_somewhere_in_the_gap": 2, "sites_where_the_lowest_charge_is_unknown_as_one_has_no_energy": 3, "sites_by_unpaired_electrons": null, "sites_by_element_with_most_spin": null, "sites_with_a_new_bond_between_anions": null, "spin_on_the_added_Ni_where_the_state_has_unpaired_electrons": null, "bonds_of_the_added_Ni": null, "formation_energy_in_r2scan_ev": null}, {"charge": "0", "sites_by_where_its_carriers_lie": {"some trapped elsewhere in the film": 4, "on or beside the defect": 2}, "sites_where_it_is_the_lowest_of_the_charges_tried_somewhere_in_the_gap": 2, "sites_where_the_lowest_charge_is_unknown_as_one_has_no_energy": 3, "sites_by_unpaired_electrons": {"2": 3, "4": 3}, "sites_by_element_with_most_spin": {"Ni": 6}, "sites_with_a_new_bond_between_anions": {"N–N": 1}, "the_guests_spin_and_bonds_are_of": "the 2 of these sites with no carrier elsewhere", "spin_on_the_added_Ni_where_the_state_has_unpaired_electrons": {"mean": 1.51, "standard_deviation": 0.18, "sites": 2}, "bonds_of_the_added_Ni": {"N": {"mean_number": 4.5, "mean_length_angstrom": 1.98}}, "formation_energy_in_r2scan_ev": {"mean": 5.5, "standard_deviation": 0.43, "sites": 6}}, {"charge": "−1", "sites_by_where_its_carriers_lie": {"on or beside the defect": 6}, "sites_where_it_is_the_lowest_of_the_charges_tried_somewhere_in_the_gap": 3, "sites_where_the_lowest_charge_is_unknown_as_one_has_no_energy": 3, "sites_by_unpaired_electrons": {"3": 5, "1": 1}, "sites_by_element_with_most_spin": {"Ni": 6}, "spin_on_the_added_Ni_where_the_state_has_unpaired_electrons": {"mean": 1.8, "standard_deviation": 0.35, "sites": 6}, "bonds_of_the_added_Ni": {"N": {"mean_number": 4.2, "mean_length_angstrom": 1.92}}, "formation_energy_in_r2scan_ev": {"mean": 5.8, "standard_deviation": 0.46, "sites": 6}}, {"charge": "−2", "sites_by_where_its_carriers_lie": {"on or beside the defect": 6}, "sites_where_it_is_the_lowest_of_the_charges_tried_somewhere_in_the_gap": 3, "sites_where_the_lowest_charge_is_unknown_as_one_has_no_energy": 3, "sites_by_unpaired_electrons": {"2": 6}, "sites_by_element_with_most_spin": {"Ni": 6}, "spin_on_the_added_Ni_where_the_state_has_unpaired_electrons": {"mean": 1.67, "standard_deviation": 0.03, "sites": 6}, "bonds_of_the_added_Ni": {"N": {"mean_number": 3.8, "mean_length_angstrom": 1.97}}, "formation_energy_in_r2scan_ev": {"mean": 7.19, "standard_deviation": 0.58, "sites": 6}}, {"charge": "−3", "sites_by_where_its_carriers_lie": {"on or beside the defect": 5, "some trapped elsewhere in the film": 1}, "sites_where_it_is_the_lowest_of_the_charges_tried_somewhere_in_the_gap": 3, "sites_where_the_lowest_charge_is_unknown_as_one_has_no_energy": 3, "sites_by_unpaired_electrons": {"1": 5, "3": 1}, "sites_by_element_with_most_spin": {"Ni": 6}, "the_guests_spin_and_bonds_are_of": "the 5 of these sites with no carrier elsewhere", "spin_on_the_added_Ni_where_the_state_has_unpaired_electrons": {"mean": 1.05, "standard_deviation": 0.19, "sites": 5}, "bonds_of_the_added_Ni": {"N": {"mean_number": 3.4, "mean_length_angstrom": 1.98}, "Si": {"mean_number": 0.6, "mean_length_angstrom": 2.46}}, "formation_energy_in_r2scan_ev": {"mean": 10.13, "standard_deviation": 0.59, "sites": 6}}], "film": {"cells": 6, "atoms_in_a_cell": {"N": 64, "Si": 48}, "atoms_of_all_its_cells_by_number_of_bonds_in_r2scan": {"N": {"2": 9, "3": 355, "4": 20}, "Si": {"4": 277, "5": 11}}, "density_in_r2scan_rvv10_g_per_cm3": 3.07, "static_dielectric_constant_in_r2scan": 8.51, "electronic_dielectric_constant_in_r2scan": 4.21, "gap_in_hse06_ev": 4.21, "gap_in_r2scan_ev": 3.29, "cells_found_to_trap_one_hole_stably_with_nothing_added_in_hse06": "6 of 6", "level_of_that_hole_above_valence_edge_in_hse06_ev": {"mean": 0.37, "standard_deviation": 0.08, "sites": 6}, "cells_found_to_trap_one_electron_stably_with_nothing_added_in_hse06": "6 of 6", "level_of_that_electron_above_valence_edge_in_hse06_ev": {"mean": 3.05, "standard_deviation": 0.23, "sites": 6}}, "run_times": ["a batch of r²SCAN relaxations in our DFT code, 147 runs (112 atoms): 10 to 762 s each on 16 vCPUs (AMD EPYC, Intel Xeon).", "a batch of HSE06 relaxations in our DFT code, 46 runs (112 atoms): 22 to 1,795 s each on 16 vCPUs (AMD EPYC).", "a batch of HSE06 single points in our DFT code, 6 runs (112 atoms): 201 to 450 s each on 16 vCPUs (AMD EPYC).", "a further HSE06 relaxation in our DFT code, 2 runs (112 atoms): 27 to 101 s each on 16 vCPUs (Intel Xeon).", "a further HSE06 relaxation in our DFT code, 3 runs (112 atoms): 106 to 264 s each on 8 vCPUs (Intel Xeon).", "a further r²SCAN relaxation in our DFT code, 3 runs (112 atoms): 30 to 96 s each on 16 vCPUs (Intel Xeon).", "a further r²SCAN relaxation in our DFT code, 2 runs (112 atoms): 252 s each on 5 vCPUs (Intel Xeon).", "a further r²SCAN relaxation in our DFT code (112 atoms): 280 s on 6 vCPUs (Intel Xeon).", "a further HSE06 single point in our DFT code, 2 runs (112 atoms): 112 to 158 s each on 8 vCPUs (Intel Xeon).", "a further HSE06 single point in our DFT code, with no result (112 atoms): 2 s on 8 vCPUs (Intel Xeon).", "a further r²SCAN relaxation in our DFT code, 7 runs (112 atoms): 149 to 334 s each on 4 vCPUs (Intel Xeon)."]}